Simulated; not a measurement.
{"material": "A free film of β (C2/m) Ga2O3 with (010) faces, 7 layers of cations thick, at its crystal's own lattice, bare", "series": ["A free film of β (C2/m) Ga2O3 with (010) faces, at its crystal's own lattice, bare. What changes is the thickness."], "method": "Plane-wave PAW DFT in VASP 6.6.1, with static nuclei and a 600 eV cutoff, on a neutral periodic film of Ga28O42 with 14 Å of vacuum and a dipole correction. It was cut from the crystal's r²SCAN+rVV10 structure (indexed on a cell of 12.246, 3.042 and 5.813 Å at 90.0°, 103.8° and 90.0°), with a face of 5.813 × 12.242 Å at 76.3°. Energies are on a 3×1 k-mesh that is shifted off Γ. Levels are on a 4×2 one with Γ, which can miss a band's edge, and so are HSE06's energies, as differences from r²SCAN+rVV10's. One-shot HSE06 is HSE06's energy and levels on r²SCAN+rVV10's orbitals, without self-consistency. There is no vibrational energy, substrate or electrode. The learned potential PET-MAD, with an electrostatic term of ours, relaxed 1761 arrangements of a face on 4 cuts of the crystal, with the inside held, and then 85 whole films. It also relaxed 22 starts made from the forms that like films take at another thickness or strain, in a smaller cell or in a like compound. This film comes from such a start. With steps from PET-MAD, r²SCAN+rVV10 relaxed 14 structures, and this is the lowest that keeps the phase. The others ended -0.07, +0.33, +0.41, +0.44, +0.46, +0.58, +0.74, +0.80, +1.29, +1.30, +1.55, +1.65 and +1.67 eV from it. No larger cell was searched, and no other phase unless this film or a like one fell into it. Every atom was free, with no symmetry. The other functionals' values are single points on that structure and on its crystal's. By our own marks, a film keeps its phase if at most a twentieth of its middle layers' bonds break, as few are new, and as vectors they lie within 0.35 Å of the crystal's on average. A bond that moves by over 1.2 Å counts as broken.", "known_errors": ["r²SCAN+rVV10's bare surface energies, as means over Wulff shapes, against 17 measured on oxides, nearly all by calorimetry on powders: 28% off on average (our mark is 25%), and 7 are too large in size; the changes between them are 79% off (mark 50%), and 37 of 49 go the right way. This missed our marks. The measurements disagree too: monoclinic ZrO2 has 3.45 J/m² by its heat of solution (Radha et al., 2009), and 1.93 by that of adsorbing water (Drazin and Castro, 2015).", "r²SCAN+rVV10's shifts of the outer atoms, against 18 from diffraction on TiO2, Al2O3, MgO and ZnO: 64% off on average (our mark is 40%), and 12 are too large in size; 16 of 18 have the right sign. This missed our marks.", "The crystals' ionisation energies in HSE06, one-shot or self-consistent, against 9 from photoemission on oxides and GaN: 7% off on average (our mark is 10%), and 3 are too large in size; the changes between them are 71% off (mark 50%), and 24 of 27 go the right way. This missed our marks.", "A search with twice the effort, from another seed, found a lower form, by over 0.02 J/m², in 0 of 40 bare films that keep their phase. The largest gain was 0.00 J/m², or 0% of their mean surface energy.", "The records give the forms so found, but a film with no such start may have missed as much.", "In PBEsol, Quantum ESPRESSO's energies for each area differ from VASP's by 1.1% on average, in 82 of our bare films.", "On average over the 11 of our bare Ga2O3 films that had both, one-shot HSE06 differs from self-consistent HSE06 by 0.3% in the energy for each area, +0.09 eV (+1.2%) in the ionisation energy and +0.02 eV (+0.5%) in the gap."], "doubts": ["Some of these results are doubtful; see the notes after them."], "thickness_at_the_crystal's_density_nm": 1.06, "r²SCAN+rVV10_phase": "Of the 100 bonds that its middle has as cut, it has broken 8, and it has made 6 new. As vectors they lie 0.30 Å from the crystal's. The coordination there is 4.8. That fails our marks, as its faces' rearrangement reaches its middle. But we count it as keeping its phase, since each half lies within 0.2 Å of a face of our film of 9 layers, which passes them, and their surface energies agree within 0.05 J/m² in r²SCAN+rVV10. It is only metastable, as another film that was found lies 0.07 eV a cell (3 meV per cation) lower in r²SCAN+rVV10, at the same lattice. Of the 80 bonds that that one's middle has as cut, it has broken 10, and it has made 2 new. As vectors they lie 0.42 Å from the crystal's. The coordination there is 4.5. So it has left its phase, as it was cut. Of the compound's crystals that we calculated, each turned and strained to fit, the nearest to its middle is β (C2/m), with the atoms a root-mean-square 0.40 Å off, and the next is α (corundum, R-3c), at 0.85 Å. That is no close fit.", "energies": {"about": "The film's energy over that of its crystal, for the area of its two faces, so it's their mean.", "surface_energy_J_per_m2": {"r²SCAN+rVV10": 1.788, "r²SCAN": 1.536, "PBEsol": 1.37, "LDA": 1.628, "one-shot HSE06": 1.359, "spread_as_percent_of_the_main_value": 24}, "the_compound's_usual_phase": "β (C2/m)", "the_film's_energy_over_that_phase's_crystal_meV_per_cation": {"r²SCAN+rVV10": 551.0, "r²SCAN": 473.5, "PBEsol": 422.2, "LDA": 502.0, "one-shot HSE06": 418.9}}, "r²SCAN+rVV10_stress": {"about": "The film's stress beyond its crystal's, as the mean of its two faces. It's positive where a face would shrink, and x is along the cell's first axis.", "surface_stress_N_per_m": {"xx": -0.16, "yy": 2.54, "xy": 0.53}}, "levels_eV": {"the_top's_vacuum_over_the_bottom's": {"r²SCAN+rVV10": 0.0, "r²SCAN": 0.0, "PBEsol": 0.0, "LDA": 0.0}, "about_the_edges": "Against the vacuum beside each face. The film's own edges are its last filled and first empty levels, wherever in the film they lie. The crystal's edges are those of the bulk, placed by the mean potential at the middle layers' cations, so they leave out surface states and confinement.", "the_film's_own_edges": {"r²SCAN+rVV10": {"top": {"ionisation_energy": 7.36, "electron_affinity": 5.34}, "bottom": {"ionisation_energy": 7.36, "electron_affinity": 5.34}, "gap": 2.02}, "one-shot HSE06": {"top": {"ionisation_energy": 8.23, "electron_affinity": 5.04}, "bottom": {"ionisation_energy": 8.23, "electron_affinity": 5.03}, "gap": 3.19}}, "the_crystal's_edges": {"r²SCAN+rVV10": {"top": {"ionisation_energy": 8.46, "electron_affinity": 5.53}, "bottom": {"ionisation_energy": 8.46, "electron_affinity": 5.53}, "gap": 2.93}, "one-shot HSE06": {"top": {"ionisation_energy": 9.31, "electron_affinity": 5.2}, "bottom": {"ionisation_energy": 9.31, "electron_affinity": 5.2}, "gap": 4.11}}}, "r²SCAN+rVV10_structure": {"about": "Coordinations are Hoppe's effective ones, with their weighted bond lengths. An anion's charge is Bader's, with its hydrogens'. A face's anions are those down to 1.2 Å under its outer layer of cations.", "space_group_within_0.05_A": "P2/m", "its_cut_leaves_two_like_faces": true, "the_crystal": {"coordination": 4.9, "bond_A": 1.931, "bader_charge_e": 1.95, "anions": ["4 O on 3 cations at 1.89 Å, -1.30 e", "2 O on 4 cations at 2.01 Å, -1.30 e"]}, "layers_of_cations_from_the_top": {"coordination": [4.3, 4.5, 4.8, 4.9, 4.8, 4.5, 4.3], "bond_A": [1.921, 1.896, 1.929, 1.93, 1.929, 1.897, 1.921], "bader_charge_e": [1.89, 1.92, 1.95, 1.96, 1.95, 1.92, 1.89]}, "spacings_between_them_A": [1.734, 1.485, 1.537, 1.537, 1.485, 1.734], "their_changes_from_the_crystal's_percent": [14.0, -2.4, 1.0, 1.0, -2.4, 14.0], "each_face's_anions_and_any_foreign_ones_inside": {"top": ["2 O on 2 cations at 1.83 Å, -1.19 e", "4 O on 3 cations at 1.94 Å, -1.27 e"], "bottom": ["2 O on 2 cations at 1.83 Å, -1.19 e", "4 O on 3 cations at 1.94 Å, -1.27 e"]}, "cell_A": [[5.813, 0.0, 0.0], [2.898, 11.894, 0.0], [0.0, 0.0, 26.1]], "fractional_positions": {"O": "0.4755 0.6146 0.7315; 0.5254 0.3148 0.7315; 0.3597 0.1183 0.6728; 0.6404 0.8110 0.6727; 0.2513 0.4550 0.6722; 0.7491 0.4745 0.6721; 0.1141 0.2855 0.6193; 0.8859 0.6438 0.6192; 0.2497 0.9628 0.6173; 0.7502 0.9665 0.6173; 0.5787 0.2874 0.6144; 0.4212 0.6419 0.6144; 0.2383 0.4693 0.5594; 0.7614 0.4598 0.5594; 0.9497 0.1306 0.5577; 0.0501 0.7988 0.5577; 0.3979 0.1382 0.5564; 0.6018 0.7911 0.5564; 0.7427 0.9702 0.5000; 0.8813 0.6370 0.5000; 0.4366 0.6276 0.5000; 0.2569 0.9593 0.5000; 0.1184 0.2922 0.5000; 0.5631 0.3015 0.5000; 0.6017 0.7911 0.4436; 0.3978 0.1382 0.4436; 0.0500 0.7988 0.4423; 0.9495 0.1306 0.4423; 0.7613 0.4598 0.4406; 0.2382 0.4693 0.4406; 0.4210 0.6419 0.3856; 0.5785 0.2874 0.3856; 0.7501 0.9665 0.3827; 0.2495 0.9628 0.3827; 0.8857 0.6438 0.3808; 0.1139 0.2855 0.3807; 0.7488 0.4745 0.3279; 0.2511 0.4550 0.3278; 0.6402 0.8110 0.3273; 0.3594 0.1183 0.3272; 0.5251 0.3149 0.2685; 0.4751 0.6146 0.2685", "Ga": "0.5005 0.4647 0.7192; 0.3755 0.2862 0.6733; 0.6246 0.6433 0.6732; 0.5001 0.9647 0.6631; 0.1996 0.5536 0.6203; 0.8003 0.3757 0.6203; 0.1736 0.1246 0.6112; 0.8263 0.8047 0.6112; 0.2874 0.8737 0.5596; 0.7124 0.0557 0.5596; 0.3560 0.3089 0.5581; 0.6439 0.6202 0.5581; 0.8346 0.8067 0.5000; 0.1958 0.5537 0.5000; 0.1648 0.1227 0.5000; 0.8040 0.3753 0.5000; 0.6439 0.6202 0.4419; 0.3559 0.3089 0.4419; 0.7123 0.0557 0.4404; 0.2873 0.8737 0.4404; 0.8261 0.8047 0.3888; 0.1735 0.1246 0.3888; 0.1994 0.5536 0.3797; 0.8001 0.3757 0.3797; 0.4999 0.9647 0.3369; 0.6243 0.6433 0.3268; 0.3753 0.2862 0.3267; 0.5002 0.4647 0.2808"}}, "notes_on_the_results": {"doubts": ["No barrier towards the lower film was calculated, so this one may only rest on a shoulder on the way there."]}, "run_times": ["a crystal's r²SCAN+rVV10 relaxation in VASP, with steps from PET-MAD, 2 runs (10 atoms): 616 to 629 s each on 16 vCPUs (AMD EPYC).", "a search of the faces with the learned potential PET-MAD, 5 runs (70 atoms): 360 to 1,405 s each on 16 vCPUs (AMD EPYC, Intel Xeon).", "a film's r²SCAN+rVV10 relaxation in VASP, with steps from PET-MAD, 14 runs (70 atoms): 944 to 2,583 s each on 32 vCPUs (AMD EPYC, Intel Xeon).", "relaxations with the learned potential PET-MAD, 4 runs (70 atoms): 47 to 100 s each on 8 vCPUs (AMD EPYC, Intel Xeon).", "a film's single points in VASP, in r²SCAN+rVV10, r²SCAN, PBEsol and the LDA, with Bader's charges by critic2 (70 atoms): 1,563 s on 32 vCPUs (Intel Xeon).", "a film's one-shot HSE06 single point in VASP, after one in r²SCAN+rVV10 (70 atoms): 3,248 s on 32 vCPUs (AMD EPYC).", "a crystal's single points in VASP, in r²SCAN+rVV10, r²SCAN, PBEsol and the LDA, with Bader's charges by critic2 (10 atoms): 716 s on 8 vCPUs (AMD EPYC).", "a crystal's one-shot HSE06 single point in VASP, after one in r²SCAN+rVV10, 2 runs (10 atoms): 464 to 1,780 s each on 16 vCPUs (AMD EPYC).", "a crystal's single points in VASP, in r²SCAN+rVV10, r²SCAN, PBEsol and the LDA, with Bader's charges by critic2 (10 atoms): 281 s on 16 vCPUs (Intel Xeon)."]}